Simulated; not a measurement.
{"formula": "Cs2TlLaO4", "space_group": "I-4", "property": "band gap", "method": {"name": "HSE06, without phonons or spin–orbit coupling, but for the values that name the coupling", "program": "dft", "known_error": "In our tests on 150 semiconductors to which it gave 1 to 4 eV, HSE06 missed the measured gap by 0.3 eV on average, and was up to about 1 eV too narrow in ionic ones."}, "notes": ["The change that spin–orbit coupling makes to the gap is from HSE06 made self-consistent with it.", "Coordinates of k are in the reciprocal axes of the conventional cell."], "values": {"band_gap_eV": 3.3, "gap_type": "indirect", "valence_top_at": "zone-boundary point k = (0.5, 0.5, 0)", "conduction_bottom_at": "Γ", "least_direct_gap_eV": 3.79, "least_direct_gap_at": "Γ", "band_gap_with_spin_orbit_eV": 3.28, "least_direct_gap_with_spin_orbit_eV": 3.74}, "structure": {"cell": {"a": 6.622, "c": 8.391}, "sites": [["Cs", "2a", 0, 0, 0], ["Cs", "2c", 0, 0.5, 0.25], ["Tl", "2b", 0, 0, 0.5], ["La", "2d", 0, 0.5, 0.75], ["O", "8g", 0.155, 0.2455, 0.6161]], "relaxed_in": "r²SCAN+rVV10", "starting_structure": "a calculated one from the Alexandria database"}, "ground_state": {"method": "r²SCAN+rVV10", "program": "dft", "energy_above_hull_meV_per_atom": 82, "band_gap_eV": 2.35, "band_gap_with_spin_orbit_eV": 2.33, "magnetic_order": "none"}, "run_times": {"this_property": ["HSE06 single point (8 atoms, 4×4×4 k-mesh): 16 s on 16 vCPUs (Intel Xeon).", "HSE06 single point with band energies (8 atoms, 3×3×3 k-mesh, bands at 2 k-points): 11 s on 16 vCPUs (Intel Xeon).", "HSE06+SOC single point with band energies (8 atoms, 3×3×3 k-mesh, bands at 2 k-points): 1.7 min on 16 vCPUs (Intel Xeon).", "Together these used 35 vCPU-minutes."]}}